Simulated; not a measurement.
{"formula": "ScTaPd14", "space_group": "P4/mmm", "property": "orbital make-up of the electronic states", "method": {"name": "r²SCAN, with Löwdin's projections of the states", "program": "our DFT code", "known_error": "In our tests on 61 crystals, our DFT code and VASP agreed within 0.05 eV on a centre and 1 point on a share nine times in ten, but another choice of orbitals often changes a share by 10 to 60% of itself, and typically moves a centre by 0.1 eV, or by 0.3 for an early metal's d and 0.7 for a metal's p."}, "notes": ["Our DFT code projects the states on free atoms' orbitals, made orthogonal by Löwdin's method, and our own script averages over energy, so counts and shares are approximate.", "A shell's centre is the mean energy of the middle 80% of its filled states, over all its element's atoms, and its marks are the means around their 10% and 90% points. Its count includes its share of the bonds, so a formally empty shell has one too.", "Energies are from the Fermi level, and states are counted down to −12 eV, or −17 for Sc 3d and Ta 5d. A shell may have gaps between its marks, so its centre is a mean and needn't be a level. Weight in a distant band can pull a mark far out, and the centre too.", "Densities of states are of both spins, and are converged to about 5%, except beside narrow peaks and in dips. Those at the Fermi level are averaged over about 0.1 eV, so beside a steep edge they take in its tail.", "The rest of the states lies in shells that aren't named, such as most elements' outer s, or in no orbital, as between the atoms. Most metals' empty p shells aren't projected on, so their neighbours' counts and shares take in part of that weight.", "The d shell of Sc is wide enough to take in part of the neighbours' states, so its weight in the filled states and at the Fermi level can be too high.", "These states are calculated without spin–orbit coupling, which would split Ta 5d."], "structure": {"cell": {"a": 5.571, "c": 7.838}, "sites": [["Sc", "1a", 0, 0, 0], ["Ta", "1c", 0.5, 0.5, 0], ["Pd", "1b", 0, 0, 0.5], ["Pd", "1d", 0.5, 0.5, 0.5], ["Pd", "2e", 0, 0.5, 0.5], ["Pd", "2f", 0, 0.5, 0], ["Pd", "8r", 0.2529, 0.2529, 0.2453]], "relaxed_in": "r²SCAN", "starting_structure": "a calculated one from the Alexandria database"}, "values": {"filled_shells": {"Sc 3d": {"electrons_per_atom": 1.7, "centre_eV": -2.8, "lower_mark_eV": -4.9, "upper_mark_eV": -0.7}, "Ta 5d": {"electrons_per_atom": 3.5, "centre_eV": -3.43, "lower_mark_eV": -5.2, "upper_mark_eV": -1.0}, "Pd 4d": {"electrons_per_atom": 9.3, "centre_eV": -2.72, "lower_mark_eV": -4.7, "upper_mark_eV": -0.7}}, "states_at_the_fermi_level_per_eV_per_atom": 0.88, "mean_states_per_eV_per_atom_in_ranges_from_the_fermi_level": {"−1.5 to 0 eV": 1.41, "−0.3 to 0 eV": 1.04, "0 to 0.3 eV": 0.65, "0 to 1.5 eV": 0.37}, "shares_at_the_fermi_level_percent": {"Pd 4d": 77, "Ta 5d": 5, "Sc 3d": 2, "the rest": 16}, "states_at_the_fermi_level_per_eV_per_atom_of_its_element": {"Sc 3d": 0.35, "Ta 5d": 0.66, "Pd 4d": 0.78}}, "ground_state": {"method": "r²SCAN", "program": "our DFT code", "energy_above_hull_meV_per_atom": 35, "magnetic_order": "none"}, "notes_on_the_results": {"notes": ["Within 1.5 eV of the Fermi level the density of states, per eV and atom and averaged over about 0.1 eV, is highest (1.74) at the lower end of that range. Within 1.5 eV of the Fermi level it is lowest (0.22) at +0.90 eV."]}, "run_times": {"this_property": ["Our DFT code, r²SCAN single point with density of states (16 atoms, 245 k-points, 1,296-point k-mesh for the density of states): 56 s on 16 vCPUs (Intel Xeon)."]}}